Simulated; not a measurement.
{"formula": "V2Cr2C3", "space_group": "C2/m", "property": "Bader charges", "method": {"name": "r²SCAN, with Bader's analysis of the density", "program": "our DFT code", "known_error": "In our tests on over 100 crystals, our DFT code's and VASP's mean charges of an element differed by 0.01 e in the median, and by about 0.3 e at most, in perchlorates, where our DFT code's match a calculation with all the electrons."}, "notes": ["Sites are numbered by element in the order of the structure's list, and are given only where an element's atoms differ by 0.05 e or more.", "A Bader charge is not an oxidation state: in a salt it's usually smaller, and in an alloy it also counts how the atoms share the space.", "Our own script averages the atoms' charges, and gives any maximum of the density on a bond between two like atoms of a non-metal or metalloid to those atoms.", "Electrons between the atoms, as in an electride, count as an atom's unless the density has a maximum there.", "The remaining notes are on the crystal's structure and ground state.", "r²SCAN puts the magnetic metals Cr, Fe and Co too low in energy beside many of their compounds, so one that has been made can seem unstable, most of all where that element is among its competing phases.", "r²SCAN can give a metal moments that are too large, or that the real one lacks, and can choose the wrong order."], "values": {"mean_charges_e": {"V": 1.45, "Cr": 1.02, "C": -1.65}, "charges_of_unlike_sites_e": {"C1": -1.72, "C2": -1.61}, "mean_basin_volumes_Å3": {"V": 8.6, "Cr": 10.3, "C": 10.3}}, "structure": {"cell": {"a": 9.63, "b": 2.913, "c": 5.001, "beta": 101.41}, "sites": [["V", "4i", 0.3754, 0, 0.1123], ["Cr", "4i", 0.1389, 0, 0.3634], ["C", "2a", 0, 0, 0], ["C", "4i", 0.2479, 0, 0.7474]], "relaxed_in": "r²SCAN", "starting_structure": "a calculated one from the Alexandria database"}, "ground_state": {"method": "r²SCAN", "program": "our DFT code", "energy_above_hull_meV_per_atom": 37, "magnetic_order": "antiferromagnetic"}, "run_times": {"this_property": ["Our DFT code, r²SCAN single point with Bader charges (7 atoms, 1,280 k-points, spin-polarised): 70 s on 16 vCPUs (AMD EPYC)."]}}